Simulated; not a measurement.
{"material": "amorphous Hf₅₈La₂₃Si₁₄Al₅ oxynitride with 50% N", "nominal_atomic_percent": {"Al": 2.01, "Hf": 23.31, "La": 9.24, "N": 29.9, "O": 29.9, "Si": 5.63}, "how_its_cells_were_made": "The learned potential PET-MAD-S 1.6 cooled 6 melts of about 98 atoms (starting temperature 4400 to 4500 K) at 97 to 99 K/ps, with its pressure corrected to DFT's, to 45% of their starting temperature, and then to 300 K in a few ps. VASP, in r²SCAN+rVV10 without spin, then relaxed each glass's atoms and volume at 0 K. Springs kept the hot anions from pairing. So fast a quench leaves more disorder than a real glass has, and the composition may really crystallise or unmix.", "cell": "Number 1 of 6. One cell's values scatter about the glass's.", "atoms_in_the_cell": {"Al": 2, "Hf": 23, "La": 9, "N": 29, "O": 29, "Si": 5}, "structure": {"method": "A learned potential's quench, last relaxed in r²SCAN+rVV10 by our DFT code.", "cubic_cell_side_angstrom": 10.926, "positions_angstrom": {"Al": [[8.51, 3.38, 9.89], [3.83, 4.92, 10.53]], "Hf": [[0.98, 3.39, 3.97], [8.55, 3.96, 2.12], [0.35, 6.31, 2.11], [0.39, 2.97, 6.95], [9.38, 9.49, 0.26], [5.39, 0.9, 6.6], [5.93, 5.93, 5.53], [9.68, 8.62, 7.56], [9.29, 4.97, 7.58], [9.28, 7.06, 4.69], [3.79, 3.59, 5.79], [4.08, 8.75, 1.62], [2.72, 0.71, 4.51], [0.96, 9.25, 2.41], [3.52, 5.9, 2.67], [1.83, 6.69, 5.05], [2.44, 5.49, 7.85], [9.82, 1.46, 1.16], [4.67, 8.89, 4.92], [6.18, 3.82, 7.95], [0.53, 3.86, 10.04], [8.16, 3.01, 5.37], [8.49, 1.06, 8.19]], "La": [[5.35, 2.99, 2.63], [6.39, 0.49, 10.84], [10.4, 10.83, 5.11], [7.15, 7.23, 1.92], [1.45, 7.78, 10.24], [0.69, 0.22, 9.15], [5.11, 7.82, 8.71], [2.64, 1.05, 1.19], [7.26, 10.84, 3.2]], "N": [[0.29, 7.78, 3.98], [7.88, 1.91, 1.61], [7.35, 4.74, 6.46], [7.22, 4.98, 1.0], [6.2, 10.36, 5.36], [6.03, 7.93, 6.35], [1.97, 4.54, 5.97], [2.25, 7.58, 1.7], [4.51, 1.78, 4.9], [3.69, 7.14, 4.38], [7.08, 2.02, 6.92], [9.25, 0.4, 10.22], [2.6, 9.55, 8.65], [8.64, 8.9, 5.19], [4.38, 9.5, 10.7], [3.05, 9.94, 5.8], [4.66, 5.11, 7.03], [7.87, 4.94, 9.13], [4.36, 2.52, 7.63], [8.04, 9.94, 7.6], [2.71, 3.87, 9.59], [0.47, 5.01, 8.26], [0.42, 9.53, 7.04], [9.97, 3.93, 5.69], [2.23, 7.37, 7.03], [3.5, 1.09, 9.89], [1.38, 1.88, 5.42], [9.79, 3.05, 8.62], [1.62, 5.3, 3.37]], "O": [[8.58, 1.21, 4.57], [3.88, 4.41, 1.29], [9.44, 5.79, 2.82], [0.69, 5.5, 0.29], [1.05, 10.01, 0.45], [4.91, 6.9, 1.59], [3.35, 6.44, 9.66], [2.54, 2.46, 3.07], [9.75, 10.52, 2.04], [4.67, 4.69, 4.2], [9.61, 3.56, 0.31], [10.1, 8.5, 9.5], [6.68, 7.1, 10.26], [1.7, 2.05, 8.22], [7.34, 6.62, 4.17], [7.17, 2.29, 9.5], [3.04, 10.05, 2.77], [7.34, 3.71, 3.72], [5.58, 9.01, 3.04], [10.17, 1.12, 7.12], [5.15, 10.53, 8.32], [0.72, 1.96, 0.07], [5.45, 4.73, 9.84], [5.1, 0.9, 1.74], [0.97, 0.13, 3.36], [10.44, 8.02, 1.27], [10.42, 2.91, 2.71], [7.52, 9.43, 0.89], [9.66, 6.79, 6.68]], "Si": [[7.23, 9.27, 6.17], [3.85, 10.44, 9.37], [3.19, 2.41, 8.86], [6.85, 5.48, 10.36], [2.11, 9.12, 7.05]]}}, "density": {"method": "The volume that VASP's r²SCAN+rVV10 gave after the learned potential's quench.", "known_error": "It was 4% from the measured density (root mean square) in 45 oxide glasses and dense films.", "g_per_cm3": 8.17}, "thermal_conductivity": {"method": "Calculated by the harmonic theory of Allen and Feldman, in r²SCAN+rVV10 without spin, by our plane-wave PAW DFT code. That relaxed the cell's atoms again at its volume, to 0.003 eV/Å, and found its force constants by perturbation theory, at 500 eV and Γ. They were interpolated to 4×4×4 wavevectors, with the long-ranged forces of the Born charges. A mode's diffusivity sums its couplings to the others by the heat flux, and we gave that sum's delta function a Gaussian's standard deviation of 1.2 meV, which is four spacings of the lower half of the modes. The modes have Bose–Einstein statistics, and the structure is frozen at every temperature. Anharmonicity, the long free paths of sound waves, any electrons' heat and a film's interfaces are left out.", "known_error": "It usually reads low, and it failed its check on films. For about 55 bulk oxide glasses at room temperature, it gave a median 0.8 of the measured value, and 0.65 to 1.1 for eight in ten. About a quarter of those were measured as diffusivities, which we multiplied by our own heat capacities. For 19 oxide and nitride films the median was 0.8 too, but that range was 0.5 to 1.6, and it predicted the changes between one laboratory's films no better than assuming none. In–Zn and In–Ga–Zn oxides read 0.45 to 0.75, and no oxide of Hf or Zr could be checked. Other temperatures are nearly unchecked, and the cold values can be much lower still, as Si₃N₄'s was at 100 K.", "at_300_k_w_per_m_k": 0.757, "along_x_y_and_z_at_300_k_w_per_m_k": [0.738, 0.787, 0.747], "by_temperature_w_per_m_k": {"100 K": 0.383, "150 K": 0.519, "200 K": 0.624, "250 K": 0.702, "300 K": 0.757, "400 K": 0.828, "500 K": 0.867, "600 K": 0.891}}, "dielectric_response": {"method": "Perturbation theory in r²SCAN+rVV10 by our DFT code, on a shifted 2×2×2 mesh, with the ions' part from the harmonic modes at Γ. One soft mode can dominate that part in a cell.", "known_error": "These weren't themselves checked against measurements. In 356 oxide cells both constants were a median 2% above those of a method in VASP, whose static constant erred by about 25% against measured oxides. That one was 1.6 to 1.8 times too high for five of nine films with much La or Zr, and only 0.4 to 0.6 of the four highest measured constants, those of Nb₂O₅, SrTa₂O₆, LaLuO₃ and a bismuth borate.", "electronic_dielectric_constant": 5.5, "static_dielectric_constant": 24.1, "mean_born_charges_e": {"Al": 2.91, "Hf": 4.66, "La": 4.3, "N": -3.16, "O": -2.67, "Si": 3.45}}, "run_times": ["r²SCAN+rVV10 relaxation, perturbation theory with a field and Allen–Feldman sums in our DFT code (97 atoms): 720 s on 16 vCPUs (AMD EPYC)."]}